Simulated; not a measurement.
{"formula": "Sc3AuZn8", "space_group": "R3m", "property": "electric field gradients and quadrupole couplings", "method": {"name": "r²SCAN", "program": "dft", "known_error": "These runs use's own PAW data, which differ from the ground state's."}, "notes": ["The gradients are for atoms at rest. Vzz is the tensor's principal value of largest size. A coupling is the size of eQVzz/h, for the isotope's tabulated quadrupole moment Q (Stone, IAEA, INDC(NDS)-0833, 2021). A site's number counts its element's sites in the structure's order.", "Spin–orbit coupling is left out, which can move the gradients at and beside Au. In our tests it moved some heavy elements' by next to nothing, and Bi's in Bi₂Se₃ by over half."], "structure": {"cell": {"a": 5.126, "c": 25.334}, "sites": [["Sc", "3a", 0, 0, 0], ["Sc", "3a", 0, 0, 0.1257], ["Sc", "3a", 0, 0, 0.5068], ["Au", "3a", 0, 0, 0.6269], ["Zn", "3a", 0, 0, 0.3144], ["Zn", "3a", 0, 0, 0.8152], ["Zn", "9b", 0.1656, 0.8344, 0.3982], ["Zn", "9b", 0.1665, 0.8335, 0.8976]], "relaxed_in": "r²SCAN", "starting_structure": "a calculated one from the Alexandria database"}, "values": {"sites": {"Sc1": {"Vzz_1e21_V_per_m2": -1.59, "asymmetry": 0.0, "isotope": "45Sc", "quadrupole_coupling_size_MHz": 8.46, "highest_NQR_line_MHz": 1.81}, "Sc2": {"Vzz_1e21_V_per_m2": -0.56, "asymmetry": 0.0, "isotope": "45Sc", "quadrupole_coupling_size_MHz": 2.96, "highest_NQR_line_MHz": 0.634}, "Sc3": {"Vzz_1e21_V_per_m2": 0.56, "asymmetry": 0.0, "isotope": "45Sc", "quadrupole_coupling_size_MHz": 3.0, "highest_NQR_line_MHz": 0.642}, "Au": {"Vzz_1e21_V_per_m2": -0.41, "asymmetry": 0.0, "Vzz_axis": "along c (towards a neighbouring Sc)", "isotope": "197Au", "quadrupole_coupling_size_MHz": 5.43, "highest_NQR_line_MHz": 2.71}, "Zn1": {"Vzz_1e21_V_per_m2": -3.47, "asymmetry": 0.0, "isotope": "67Zn", "quadrupole_coupling_size_MHz": 10.3, "highest_NQR_line_MHz": 3.08}, "Zn2": {"Vzz_1e21_V_per_m2": 2.81, "asymmetry": 0.0, "isotope": "67Zn", "quadrupole_coupling_size_MHz": 8.28, "highest_NQR_line_MHz": 2.49}, "Zn3": {"Vzz_1e21_V_per_m2": -3.52, "asymmetry": 0.52, "isotope": "67Zn", "quadrupole_coupling_size_MHz": 10.4, "highest_NQR_line_MHz": 2.97}, "Zn4": {"Vzz_1e21_V_per_m2": 3.36, "asymmetry": 0.69, "isotope": "67Zn", "quadrupole_coupling_size_MHz": 9.93, "highest_NQR_line_MHz": 2.76}}}, "ground_state": {"method": "r²SCAN", "program": "dft", "energy_above_hull_meV_per_atom": 49, "magnetic_order": "none"}, "notes_on_the_results": {"notes": ["By Löwdin's projections in the DFT code, Au's d orbitals hold 9.71 electrons, and dxy + dx²−y² − (dxz + dyz)/2 − dz² is 0.00, with z along the axis of Vzz. These counts move charge from anions to cations, so they compare only between sites with like neighbours, and to about 0.03 electron. A positive imbalance makes Vzz more positive, but uneven p orbitals, which aren't counted, often outweigh it.", "The gradient at Au is less sure than the known error says. Those of linear gold(I) were 11 to 38% too small, and those of square-planar gold(III) up to 1.9 mm/s off, most of all where the measured one is near zero.", "At Sc1, Sc2, Sc3, Zn1, Zn2, Zn3 and Zn4, a coarser mesh of k-points may change the gradient by up to a quarter, or by 0.04 × 10²¹ V/m² where it is small."]}, "run_times": {"this_property": ["r²SCAN single point with electric field gradients (12 atoms, 1,323 k-points): 64 s on 4 vCPUs (Intel Xeon).", "r²SCAN single point with electric field gradients on a coarser k-mesh as a check (12 atoms, 500 k-points): 24 s on 4 vCPUs (Intel Xeon).", "r²SCAN single point (12 atoms, 500 k-points): 50 s on 4 vCPUs (AMD EPYC).", "Together these used 9.2 vCPU-minutes."]}}